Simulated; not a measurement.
{"layers_of": "C", "formula": "C", "series": "Only the coverage changes.", "face": "TaSi₂(10-12)", "about": "Part of a network of reactions for the thermal atomic layer deposition of TaSi2 on itself. The slab was cut from the crystal at rev-vdW-DF2's lattice (a = 4.800, c = 6.586 Å), and is 7.6 Å thick, with its lowest 52% of atoms held and Si outermost. In rev-vdW-DF2 it had the lowest surface energy of 24 endings of 6 low-index faces that aren't polar, each in its smallest cell, at chemical potentials midway between those of the film's equilibria with its two neighbouring solids. In rev-vdW-DF2's tests of this slab with Cl, CO and an adatom, a finer k-mesh than the energies' moved an energy of adsorption by up to 0.009 eV (0.6%), a wider cell (where the site was the same) by 0.01 eV (0.7%), and more held layers by 0.06 eV (3.8%), where the percentages are of those energies' mean size.", "method": "Plane-wave PAW DFT in our DFT code. rev-vdW-DF2 made the structures and vibrations, from starts that learned potentials proposed, and r²SCAN+rVV10, optB88-vdW and RPBE are single points on those structures. optB88-vdW is close kin to rev-vdW-DF2, so their agreement shows little. RPBE has no dispersion, so it binds large fragments too weakly, to the slab and to each other. A star marks what is adsorbed. Energies are electronic, with no zero-point energy unless they say so. PET-MAD ran with D3 dispersion. The slab is Ta27Si60, with its lowest 45 atoms held, in a cell of 1.53 nm² by 22.5 Å, with a dipole correction. Its k-mesh is 2×2 shifted for structures and 3×3 shifted for energies, which are extrapolated from a Gaussian smearing of 0.2 eV. Each energy had a search for lower electronic states. rev-vdW-DF2's also tested for a magnet, and the other methods have spin only where it found one. Each layer is the lowest that was found with every copy whole and touching the slab, and with no atom of the slab over about 1.8 Å from its site. It has to repeat with the cell, so an order that doesn't fit is missed. Copies may not come within bonding distance, of about 1.25 single bonds, except by metal, Si or B atoms, or as bare P. Nothing here tests a layer against breaking up, or against a compound of the film.", "known_errors": ["Against 9 binding energies of H, O and small molecules on Ru, Rh and Ir, derived from measurements, the mean absolute error was 0.33 eV (29% of the mean size) in rev-vdW-DF2, 0.49 (43%) in r²SCAN+rVV10, 0.33 (29%) in optB88-vdW and 0.29 (25%) in RPBE. In rev-vdW-DF2, all of them were too strong. RPBE's error is mostly that of NH₃ and two alkanes, which it binds too weakly or not at all. In rev-vdW-DF2, 7 differences between them of over 0.2 eV (0.61 on average) were 25% off, and 100% had the right sign. So rev-vdW-DF2 missed our pass mark (0.2 eV and 25%, with differences under 50% off and 85% right in sign). Trends between faces are barely tested. No measured case had a halogen, a precursor or a large ligand, or was on Mo or a compound.", "Against the 7 densest layers seen in vacuum on Ru and Rh, the mean absolute error was 0.10 of a layer (17% of the mean size) in rev-vdW-DF2, 0.14 (23%) in r²SCAN+rVV10, 0.10 (17%) in optB88-vdW and 0.08 (14%) in RPBE. Ours end where one more molecule binds by under 30 kT, partly at assumed temperatures, and Cl's and Br's were 56% and 31% too dense in rev-vdW-DF2, though slow sticking may limit the measured ones. Against 2 measured falls of binding with coverage on Ru, the mean absolute error was 0.18 eV (41% of the mean size) in rev-vdW-DF2, 0.15 (34%) in r²SCAN+rVV10, 0.18 (40%) in optB88-vdW and 0.07 (16%) in RPBE. So rev-vdW-DF2 met our pass mark (20% in the layers, and 0.2 eV and 50% in the falls). No measured case was of a large ligand, or on Mo or a compound.", "For 42 random fragments and faces, a search twice as long from another seed differed by 0.010 eV a copy on average over 216 counts (4% of their mean change with coverage), and 0.24 at worst, where no atom of the slab had moved by over 0.8 Å. Where one had, it was 0.037 eV a copy on average over 69 counts (11% of their mean change with coverage), and 0.23 at worst.", "In 54 random cases with no spin in the narrower cells, VASP's r²SCAN+rVV10 gave the changes in a copy's mean energy with coverage within 0.011 eV of this program's on average (2.4% of their mean size), and 0.05 eV at worst."], "search": "At each count the learned potential PET-MAD began 64 to 112 relaxations, of ordered and random arrangements and of changes to the lowest. Another learned potential also ranked the lowest, with short anneals. DFT relaxed up to 4 of each count, and a lower one may exist.", "reaction": "CH4(g) → C* + 2 H2(g)", "how_to_read": "A further copy's energy is the mean for those added since the row before. Structures have z from the clean slab's highest atom. Only the last listed copy vibrates, with everything else still, and it needn't be a typical one.", "clean_face_in_rev-vdW-DF2": {"sides_Å": [[14.3, 0.0], [-4.64, 10.68]], "repeats_of_its_smallest_cell": 3, "work_function_eV": 4.94, "highest_atoms_Å": "Si 5.92 6.02 -2.36; Si 2.70 2.46 -2.36; Si 9.14 9.58 -2.36; Si 8.87 4.92 -1.91; Si 5.65 1.36 -1.91; Si -2.21 8.48 -1.91; Si 10.40 1.93 -1.41; Si 2.54 9.04 -1.41; Si -0.68 5.49 -1.41; Ta 6.73 8.53 -1.60; Ta 3.51 4.97 -1.60; Ta 0.29 1.41 -1.60; Ta 6.55 3.79 -1.23; Ta 3.32 0.23 -1.23; Ta 9.77 7.35 -1.23; Ta 7.91 0.91 -0.78; Ta 0.05 8.03 -0.78; Ta 11.13 4.47 -0.78; Si 12.21 0.26 -0.68; Si 4.35 7.38 -0.68; Si 1.12 3.83 -0.68; Si 7.38 6.23 -0.38; Si 4.16 2.67 -0.38; Si -3.71 9.79 -0.38; Si 4.90 9.77 -0.04; Si 1.68 6.21 -0.05; Si 12.76 2.65 -0.04; Si 8.87 3.31 0.00; Si 1.00 10.43 0.00; Si -2.22 6.87 0.00"}, "layers": [{"copies": 1, "per_nm²": 0.7, "each_further_copy_eV": {"rev-vdW-DF2": 1.87, "r²SCAN+rVV10": 2.09, "optB88-vdW": 1.81, "RPBE": 2.26, "range": "0.45 eV, 22% of their mean size (0.28 eV without RPBE)", "signs": "agree"}, "in_rev-vdW-DF2": {"copies_by_their_bonds": {"C to 1 Si and 2 Ta": 1}, "bonds_to_the_slab_Å": {"C–Si": "1.83", "C–Ta": "2.02 to 2.13"}, "mean_bader_charge_e": -1.65, "work_function_eV": 4.94, "largest_move_of_a_slab_atom_Å": 0.83, "the_last_copy's_wavenumbers_cm-1": "360 468 753", "structure_Å": "C 1.53 0.16 -0.21"}}, {"copies": 3, "per_nm²": 2.0, "mean_of_all_copies_eV": {"rev-vdW-DF2": 1.83, "r²SCAN+rVV10": 2.05, "optB88-vdW": 1.77, "RPBE": 2.2}, "in_rev-vdW-DF2": {"copies_by_their_bonds": {"C to 1 Si and 2 Ta": 2, "C to 3 Si and 1 Ta": 1}, "bonds_to_the_slab_Å": {"C–Si": "1.80 to 1.90", "C–Ta": "1.98 to 2.33"}, "to_the_nearest_other_copy_Å": "2.82 to 6.04", "mean_bader_charge_e": -1.9, "work_function_eV": 4.91, "largest_move_of_a_slab_atom_Å": 1.07, "the_last_copy_is_bonded": "C to 1 Si and 2 Ta", "the_last_copy's_wavenumbers_cm-1": "287 394 892", "structure_Å": "C -0.34 9.75 0.38; C 5.42 7.92 0.22; C 8.05 7.06 -0.33"}}, {"copies": 6, "per_nm²": 3.9, "mean_of_all_copies_eV": {"rev-vdW-DF2": 1.86, "r²SCAN+rVV10": 2.08, "optB88-vdW": 1.8, "RPBE": 2.21}, "in_rev-vdW-DF2": {"copies_by_their_bonds": {"C to 1 Si and 2 Ta": 3, "C to 3 Si and 1 Ta": 3}, "bonds_to_the_slab_Å": {"C–Si": "1.80 to 1.95", "C–Ta": "1.98 to 2.33"}, "to_the_nearest_other_copy_Å": "2.83 to 4.90", "mean_bader_charge_e": -2.02, "work_function_eV": 4.97, "largest_move_of_a_slab_atom_Å": 1.1, "the_last_copy_is_bonded": "C to 3 Si and 1 Ta", "the_last_copy's_wavenumbers_cm-1": "432 622 653", "structure_Å": "C 1.60 -0.08 -0.30; C 10.71 6.21 0.36; C 7.42 2.58 0.40; C 2.41 4.31 0.17; C 13.26 0.79 0.21; C 5.61 7.89 0.19"}}, {"copies": 9, "per_nm²": 5.9, "mean_of_all_copies_eV": {"rev-vdW-DF2": 1.93, "r²SCAN+rVV10": 2.13, "optB88-vdW": 1.87, "RPBE": 2.3}, "in_rev-vdW-DF2": {"copies_by_their_bonds": {"C to 1 Si and 2 Ta": 5, "C to 3 Si and 1 Ta": 4}, "bonds_to_the_slab_Å": {"C–Si": "1.78 to 1.96", "C–Ta": "1.96 to 2.45"}, "to_the_nearest_other_copy_Å": "2.76 to 3.21", "mean_bader_charge_e": -1.95, "work_function_eV": 4.85, "largest_move_of_a_slab_atom_Å": 1.29, "the_last_copy_is_bonded": "C to 3 Si and 1 Ta", "the_last_copy's_wavenumbers_cm-1": "370 659 762", "structure_Å": "C 1.62 0.07 -0.23; C 4.82 3.71 -0.23; C 10.86 6.15 0.38; C 7.91 2.80 0.28; C 2.13 4.27 0.18; C 13.21 0.72 0.18; C 10.02 0.69 0.48; C 8.00 7.52 -0.15; C 5.29 7.83 0.28"}}, {"copies": 12, "per_nm²": 7.9, "mean_of_all_copies_eV": {"rev-vdW-DF2": 2.08, "r²SCAN+rVV10": 2.29, "optB88-vdW": 2.01, "RPBE": 2.45}, "in_rev-vdW-DF2": {"copies_by_their_bonds": {"C to 1 Si and 2 Ta": 5, "C to 3 Si and 1 Ta": 4, "C to 4 Si and 1 Ta": 1, "C to 3 Si and 2 Ta": 1, "C to 2 Si and 1 Ta": 1}, "bonds_to_the_slab_Å": {"C–Si": "1.79 to 2.17", "C–Ta": "1.97 to 2.61"}, "to_the_nearest_other_copy_Å": "2.72 to 3.23", "copies_under_a_slab_atom": 4, "mean_bader_charge_e": -2.02, "work_function_eV": 4.86, "largest_move_of_a_slab_atom_Å": 1.64, "the_last_copy_is_bonded": "C to 3 Si and 1 Ta", "the_last_copy's_wavenumbers_cm-1": "379 730 806", "structure_Å": "C 7.96 2.89 0.18; C 10.99 6.25 0.30; C -0.14 5.51 0.00; C 2.38 4.32 0.36; C 1.69 0.30 -0.19; C 7.95 7.23 -0.20; C 4.68 1.97 -0.19; C 5.28 7.82 0.26; C 0.13 9.76 0.19; C 11.12 2.63 0.19; C 9.14 0.42 1.01; C 13.32 0.56 0.26"}}, {"copies": 15, "per_nm²": 9.8, "mean_of_all_copies_eV": {"rev-vdW-DF2": 2.11, "r²SCAN+rVV10": 2.3, "optB88-vdW": 2.06, "RPBE": 2.49}, "in_rev-vdW-DF2": {"copies_by_their_bonds": {"C to 1 Si and 2 Ta": 5, "C to 3 Si and 1 Ta": 4, "C to 3 Si and 2 Ta": 3, "C to 4 Si and 1 Ta": 1, "C to 2 Si and 2 Ta": 1, "C to 2 Si and 1 Ta": 1}, "bonds_to_the_slab_Å": {"C–Si": "1.77 to 2.16", "C–Ta": "2.00 to 2.63"}, "to_the_nearest_other_copy_Å": "2.63 to 3.24", "copies_under_a_slab_atom": 9, "mean_bader_charge_e": -2.07, "work_function_eV": 4.74, "largest_move_of_a_slab_atom_Å": 1.54, "the_last_copy_is_bonded": "C to 2 Si and 1 Ta", "the_last_copy's_wavenumbers_cm-1": "422 522 795", "structure_Å": "C 2.18 6.77 -0.46; C 2.19 4.03 0.31; C 13.25 0.35 0.32; C -0.17 5.75 0.17; C 7.94 3.01 0.01; C 0.01 9.73 0.27; C 10.94 6.21 0.29; C 4.89 2.02 -0.17; C 10.90 2.61 0.37; C -3.00 10.78 -0.16; C -0.87 2.99 -0.59; C 7.87 7.24 -0.14; C 5.14 8.12 0.34; C 5.37 5.37 -0.50; C 8.82 0.53 1.13"}}, {"copies": 16, "per_nm²": 10.5, "mean_of_all_copies_eV": {"rev-vdW-DF2": 2.1, "r²SCAN+rVV10": 2.29, "optB88-vdW": 2.05, "RPBE": 2.48}, "in_rev-vdW-DF2": {"copies_by_their_bonds": {"C to 3 Si and 1 Ta": 5, "C to 1 Si and 2 Ta": 4, "C to 3 Si and 2 Ta": 3, "C to 2 Si and 1 Ta": 2, "C to 2 Si and 2 Ta": 1, "C to 3 Si and 3 Ta": 1}, "bonds_to_the_slab_Å": {"C–Si": "1.77 to 2.43", "C–Ta": "1.99 to 2.68"}, "to_the_nearest_other_copy_Å": "2.64 to 3.09", "copies_under_a_slab_atom": 11, "mean_bader_charge_e": -2.07, "work_function_eV": 4.53, "largest_move_of_a_slab_atom_Å": 1.51, "the_last_copy_is_bonded": "C to 1 Si and 2 Ta", "the_last_copy's_wavenumbers_cm-1": "482 567 754", "structure_Å": "C 5.28 1.62 -0.30; C 2.51 4.01 0.29; C 11.47 6.77 -0.22; C 7.97 7.31 -0.16; C 11.84 4.34 1.25; C -0.02 5.95 0.25; C 2.71 9.96 0.19; C 9.78 0.86 0.71; C 2.37 6.81 -0.47; C 7.83 3.07 0.10; C 5.28 8.35 0.28; C 5.48 5.56 -0.49; C 8.00 10.44 -0.69; C -0.17 2.51 0.00; C 1.39 -0.17 -0.35; C -0.37 9.58 0.42"}}], "denser_layers": "With 17 copies PET-MAD's relaxations left no such layer: two copies came within bonding distance (32 starts). DFT didn't try that count. So the last row is where the search ended, and a real layer may saturate before or after it.", "unevenness": "In rev-vdW-DF2 these counts lie above patches of a thinner and a denser layer: 12 (0.58 eV a cell), 15 (0.40 eV a cell). Either the copies gather into islands, or the denser layer rebuilds the face, or the cell or the search missed a lower arrangement.", "doubts": ["Some of these results are doubtful; see the notes after them."], "notes_on_the_results": {"doubts": ["With 1, 3, 6, 9, 12, 15, 16 in the cell, atoms of the slab move by up to 1.6 Å, which the listed structures don't show. So those energies include a lifting of atoms or a rebuilding of the face, which wasn't searched for itself. They can lie several eV a cell above the lowest, so no further copy's energy is listed between such a row and the next."]}, "run_times": ["a search for a fragment's layers with the learned potential PET-MAD (105 atoms): 1,978 s on 16 vCPUs (Intel Xeon).", "anneals by molecular dynamics, and relaxations with a learned potential, and not DFT, 7 runs (88 to 103 atoms): 104 to 111 s each on one shared H100.", "relaxations with a learned potential, and not DFT, 7 runs (88 to 103 atoms): 1 to 2 s each on one shared H100.", "rev-vdW-DF2 relaxation of a slab in our DFT code, 29 runs (87 to 103 atoms): 36 to 244 s each on 16 vCPUs (AMD EPYC).", "rev-vdW-DF2 single point on a slab in our DFT code, with a search for lower electronic states, 9 runs (87 to 103 atoms): 24 to 474 s each on 16 vCPUs (AMD EPYC).", "r²SCAN+rVV10 single point on a slab in our DFT code, with a search for lower electronic states, 8 runs (87 to 103 atoms): 109 to 278 s each on 16 vCPUs (AMD EPYC).", "optB88-vdW single point on a slab in our DFT code, with a search for lower electronic states, 8 runs (87 to 103 atoms): 45 to 109 s each on 16 vCPUs (AMD EPYC).", "RPBE single point on a slab in our DFT code, with a search for lower electronic states, 8 runs (87 to 103 atoms): 39 to 88 s each on 16 vCPUs (AMD EPYC).", "rev-vdW-DF2 force constants of an adsorbate by finite differences in our DFT code, 7 runs (88 to 103 atoms): 146 to 212 s each on 16 vCPUs (AMD EPYC)."]}